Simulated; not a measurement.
{"material": "amorphous SiO₂/largely crystalline HfO₂ with an oxide layer of 75% Tb and 25% Sc", "family": "dipole layers between amorphous silica and largely crystalline hafnia", "design": {"dopant": "Sc", "codopant": "Tb", "share": 75}, "added_cations_1e14_per_cm2": {"Sc": 1.81, "Tb": 5.44}, "method": "Learned potentials made this structure. NEP89 quenched the two films, and PET-MAD relaxed them, and then, with every mass set to 25 u, melted the middle of the stack at 5000 K, held it at 3200 K for 4.5 ps, cooled it to 1400 K in 9 ps and then to 100 K, and relaxed it. r²SCAN in our DFT code at 500 eV (PAW, Γ point, dipole correction) then relaxed it for up to 12 steps, towards 0.12 eV/Å. Atoms tagged 0 stayed where the potentials put them, and those tagged 2 moved as one body. The undoped stacks' and crystalline oxides' values were calculated beforehand in our DFT code, with the same PAW files. A threshold shift is the vacuum step of a blank, which is the same stack with a layer of HfO₂, less this stack's. The learned potential is poor for open 4f shells, so it melted Y in place of Tb, and only the DFT relaxation tells the two apart. There Tb is trivalent, with its 4f electrons held in the core, so their levels are left out of the gap.", "check_against_measurements": "This method missed its check: for six elements, differences between mean shifts were 0.32 V off, where 0.25 was allowed and predicting no change gives 0.44. That supports a large change's direction, and not its size. The other quantities are unchecked. Measured with Sc alone, in other stacks: −0.05 V for a whole film of its oxide, with fixed charge taken out (Adachi et al., ECS Transactions 11(4), 157, 2007). No measured shift was compared for Tb.", "limits": "There is no silicon channel, gate metal or fixed charge, and the layer was put at the interface by hand. The potentials have no explicit long-range electrostatics. PET-MAD's energies favour large dipoles more than r²SCAN's do, so it probably exaggerates differences between layers. The slab's free faces can set its gap. The melt's height is fixed by an assumed volume for each oxide, which the added thickness mostly repeats.", "note": "This is one small glass. Its step scatters from glass to glass by 0.6 to 1.2 V, depending on the layer, so only the mean of many is a prediction. A state's shares are as our DFT code divides it among the atoms, and another division would give other shares.", "caution": "Some of these results are doubtful; see the notes after them.", "zero_of_the_shifts": "The blank only adds HfO₂ to HfO₂, which should shift nothing, yet its vacuum step lies 0.26 ± 0.05 V from that of the stack with no layer, for an unknown cause. So the zero of these shifts is unsure by about that much, and those from the blank were mostly more negative than the measured ones. This layer's mean shift is negative from the blank and positive from the stack with no layer, so the calculation doesn't show which way it moves a threshold.", "threshold_shift_of_all_cells_V": {"mean": -0.254, "standard_error": 0.078, "cells": 127, "mean_from_the_stack_with_no_layer": 0.014}, "r2SCAN": {"vacuum_step_hafnia_less_silica_eV": -0.134, "slab_gap_eV": 4.182, "highest_filled_state_shares": {"O": 0.93, "Si": 0.0, "Hf": 0.04, "Sc": 0.0, "Tb": 0.02}, "lowest_empty_state_shares": {"O": 0.67, "Si": 0.18, "Hf": 0.01, "Sc": 0.03, "Tb": 0.11}, "threshold_shift_V": -1.289, "largest_force_left_eV_per_angstrom": 1.748, "dopants": {"Sc": {"effective_coordination_number": 4.57, "oxygen_bond_angstrom": 2.042, "share_of_its_oxygens_on_Si": 0.56, "share_of_its_oxygens_on_Hf": 0.44}, "Tb": {"effective_coordination_number": 5.67, "oxygen_bond_angstrom": 2.288, "share_of_its_oxygens_on_Si": 0.48, "share_of_its_oxygens_on_Hf": 0.48}}, "Si_O_Si_bridges": 41, "oxygens_on_one_Si": 14, "O_O_bonds": 0}, "structure_from_the_learned_potentials": {"cell_angstrom": [10.5, 10.5, 29.0], "elements": "O O Si O O O O O O Si Si O Si Si Si O O O Si O O O Si O O O Si Si O O Si O O O Si O Si O O Si O O O O O Si O Si O Si Si O O Si Si Si O O O O O Si O O O O Si Si O O O O Hf Hf O Hf O O Hf O Hf O O Hf Hf O Hf O Hf O O O O O O Hf O O O O O Hf O Hf O O Hf Hf O O Hf O O O O O O O O O Hf O O O O Hf O O Hf Hf Hf O O Hf O Hf Hf O O O O O Hf O O O Sc O Tb Tb O O Sc Tb Tb O Tb O O O O O O Tb", "tags": "10000100011111010100010000011110100100011101110110011100100100010010101011121212111122212122221111112211112121212221212212112212111122222222112211111111111111111111", "positions_angstrom": [[5.439, 4.402, 10.259], [2.27, 1.735, 8.476], [4.449, 5.534, 6.278], [8.019, 7.15, 5.285], [8.524, 3.012, 6.51], [10.055, 5.293, 10.494], [5.318, 6.712, 5.537], [0.569, 9.319, 8.725], [6.514, 10.289, 7.776], [2.908, 0.798, 9.643], [3.718, 7.84, 13.536], [5.875, 8.747, 9.931], [0.738, 1.529, 11.79], [2.746, 1.822, 14.096], [6.81, 8.898, 8.593], [10.342, 0.295, 12.34], [5.598, 1.404, 5.912], [8.336, 9.052, 9.229], [6.651, 0.181, 6.177], [6.735, 7.722, 7.483], [9.37, 0.597, 7.929], [10.177, 7.222, 16.035], [8.494, 4.187, 7.622], [1.124, 5.967, 8.401], [9.398, 8.479, 6.976], [2.342, 7.92, 7.254], [1.857, 1.486, 6.888], [9.489, 3.79, 10.28], [4.192, 1.332, 10.467], [3.766, 4.593, 13.045], [6.501, 4.091, 11.485], [7.057, 4.287, 8.323], [1.237, 5.123, 13.704], [2.818, 5.676, 6.184], [5.484, 4.293, 8.667], [2.652, 6.965, 12.632], [4.62, 2.615, 6.41], [8.17, 0.663, 5.741], [8.886, 5.684, 7.206], [5.824, 9.055, 11.54], [2.105, 0.72, 15.066], [10.122, 8.134, 13.057], [1.88, 10.378, 6.656], [4.386, 8.708, 12.251], [10.414, 2.624, 10.958], [0.977, 5.99, 10.056], [4.791, 5.529, 7.873], [2.448, 5.3, 12.565], [6.064, 0.154, 11.859], [1.972, 9.331, 7.889], [1.638, 6.504, 6.934], [7.996, 3.705, 10.886], [1.601, 2.227, 12.96], [9.194, 8.57, 16.155], [9.27, 1.555, 6.606], [6.573, 7.714, 5.863], [1.018, 7.507, 10.539], [0.367, 1.914, 6.329], [4.869, 4.063, 5.678], [3.116, 3.044, 15.101], [4.868, 2.918, 8.012], [9.285, 6.987, 6.324], [3.149, 9.836, 8.881], [8.078, 8.626, 14.977], [9.59, 3.572, 8.65], [6.321, 9.27, 5.391], [4.998, 1.416, 11.908], [9.541, 9.507, 8.232], [1.771, 0.595, 10.837], [3.066, 2.214, 6.091], [2.032, 5.104, 10.977], [0.346, 6.641, 5.933], [3.188, 6.711, 18.13], [8.356, 4.251, 19.599], [10.085, 3.126, 19.544], [3.144, 0.637, 22.177], [6.664, 0.342, 20.08], [8.394, 9.729, 21.699], [4.92, 9.343, 19.523], [6.643, 7.324, 23.712], [8.081, 4.417, 16.138], [7.956, 3.074, 17.862], [10.135, 5.634, 20.057], [6.552, 1.644, 18.501], [10.144, 5.885, 22.189], [3.14, 4.511, 23.662], [8.397, 3.22, 23.285], [1.499, 8.073, 17.805], [4.895, 8.472, 23.283], [6.764, 8.353, 19.516], [1.395, 7.001, 21.896], [4.892, 1.756, 21.892], [4.894, 7.003, 21.894], [3.142, 9.761, 23.645], [4.84, 7.967, 17.888], [8.462, 9.619, 19.518], [9.938, 3.436, 16.18], [8.512, 5.623, 18.022], [3.094, 5.745, 16.307], [10.192, 0.328, 19.932], [10.142, 7.323, 23.711], [3.144, 5.884, 22.189], [3.1, 0.356, 20.063], [10.225, 6.855, 18.335], [4.895, 0.306, 18.13], [1.708, 0.196, 17.859], [6.643, 5.887, 22.186], [4.875, 4.18, 19.637], [10.148, 2.07, 23.705], [3.995, 1.268, 13.172], [8.394, 8.475, 23.284], [4.833, 7.029, 14.314], [8.399, 4.479, 21.706], [1.398, 1.755, 21.887], [1.389, 9.726, 21.698], [3.114, 3.039, 19.937], [6.646, 9.767, 23.655], [3.15, 8.319, 19.731], [4.899, 9.728, 21.699], [10.149, 4.513, 23.663], [1.446, 9.466, 19.53], [3.144, 2.067, 23.712], [6.685, 5.627, 19.976], [1.66, 2.857, 17.862], [4.889, 4.477, 21.706], [4.893, 3.22, 23.287], [8.737, 5.449, 14.436], [6.644, 4.514, 23.657], [1.358, 4.15, 19.603], [3.207, 1.608, 18.473], [6.529, 6.775, 18.135], [1.204, 5.465, 18.037], [8.392, 7.004, 21.894], [10.146, 0.636, 22.179], [6.644, 2.073, 23.708], [1.394, 8.47, 23.283], [6.644, 0.638, 22.18], [3.146, 7.321, 23.715], [10.143, 9.765, 23.654], [8.395, 1.755, 21.892], [10.175, 8.32, 19.696], [3.092, 5.587, 19.922], [1.397, 3.219, 23.285], [1.394, 4.475, 21.704], [4.962, 5.478, 18.129], [6.552, 5.258, 12.546], [1.658, 9.612, 16.046], [6.775, 6.172, 16.182], [6.998, 6.774, 13.985], [10.032, 1.794, 17.782], [4.854, 2.795, 18.074], [10.149, 9.874, 15.96], [10.33, 6.45, 14.125], [1.498, 4.223, 16.062], [8.66, 9.676, 13.149], [6.621, 3.052, 19.978], [4.688, 4.718, 15.057], [8.202, 0.468, 18.023], [7.068, 8.388, 12.333], [8.607, 8.302, 17.665], [5.948, 2.678, 12.093], [2.63, 8.743, 14.326], [6.527, 3.585, 15.408], [1.381, 8.874, 12.022]]}, "structure_after_r2SCAN": {"cell_angstrom": [10.5, 10.5, 29.0], "elements": "O O Si O O O O O O Si Si O Si Si Si O O O Si O O O Si O O O Si Si O O Si O O O Si O Si O O Si O O O O O Si O Si O Si Si O O Si Si Si O O O O O Si O O O O Si Si O O O O Hf Hf O Hf O O Hf O Hf O O Hf Hf O Hf O Hf O O O O O O Hf O O O O O Hf O Hf O O Hf Hf O O Hf O O O O O O O O O Hf O O O O Hf O O Hf Hf Hf O O Hf O Hf Hf O O O O O Hf O O O Sc O Tb Tb O O Sc Tb Tb O Tb O O O O O O Tb", "tags": "10000100011111010100010000011110100100011101110110011100100100010010101011121212111122212122221111112211112121212221212212112212111122222222112211111111111111111111", "positions_angstrom": [[5.454, 4.31, 10.263], [2.27, 1.735, 8.476], [4.449, 5.534, 6.278], [8.019, 7.15, 5.285], [8.524, 3.012, 6.51], [10.291, 5.259, 10.562], [5.318, 6.712, 5.537], [0.569, 9.319, 8.725], [6.514, 10.289, 7.776], [2.966, 0.803, 9.584], [3.85, 7.363, 13.135], [5.705, 8.609, 9.705], [0.74, 1.488, 11.717], [2.917, 1.226, 13.72], [6.81, 8.898, 8.593], [10.312, 0.24, 12.086], [5.598, 1.404, 5.912], [8.328, 9.076, 9.26], [6.651, 0.181, 6.177], [6.735, 7.722, 7.483], [9.37, 0.597, 7.929], [10.396, 7.201, 15.192], [8.494, 4.187, 7.622], [1.124, 5.967, 8.401], [9.398, 8.479, 6.976], [2.342, 7.92, 7.254], [1.857, 1.486, 6.888], [9.582, 3.826, 10.282], [4.362, 1.236, 10.213], [3.81, 3.673, 12.746], [6.532, 3.88, 11.422], [7.057, 4.287, 8.323], [1.561, 4.926, 13.156], [2.818, 5.676, 6.184], [5.484, 4.293, 8.667], [3.647, 6.18, 12.072], [4.62, 2.615, 6.41], [8.17, 0.663, 5.741], [8.886, 5.684, 7.206], [5.732, 8.774, 11.318], [2.203, -0.134, 14.106], [10.141, 8.057, 12.483], [1.88, 10.378, 6.656], [4.304, 8.561, 12.048], [10.433, 2.63, 10.96], [1.245, 5.836, 10.028], [4.791, 5.529, 7.873], [2.841, 4.781, 12.148], [6.201, -0.163, 11.557], [1.972, 9.331, 7.889], [1.638, 6.504, 6.934], [8.084, 3.945, 10.87], [1.659, 2.027, 12.939], [9.276, 8.388, 15.51], [9.27, 1.555, 6.606], [6.573, 7.714, 5.863], [1.414, 7.274, 10.653], [0.367, 1.914, 6.329], [4.869, 4.063, 5.678], [3.386, 2.147, 14.962], [4.868, 2.918, 8.012], [9.285, 6.987, 6.324], [3.149, 9.836, 8.881], [8.097, 8.533, 14.417], [9.59, 3.572, 8.65], [6.321, 9.27, 5.391], [5.206, 1.153, 11.605], [9.541, 9.507, 8.232], [1.867, 0.655, 10.784], [3.066, 2.214, 6.091], [2.263, 4.724, 10.588], [0.346, 6.641, 5.933], [3.426, 6.215, 17.313], [8.594, 3.76, 18.772], [10.289, 2.66, 18.811], [3.349, 0.18, 21.32], [6.839, -0.092, 19.226], [8.598, 9.272, 20.842], [5.109, 8.916, 18.682], [6.847, 6.866, 22.855], [8.404, 3.854, 15.333], [8.27, 2.562, 17.075], [10.35, 5.196, 19.211], [6.761, 1.178, 17.612], [10.348, 5.427, 21.332], [3.344, 4.053, 22.805], [8.602, 2.763, 22.428], [1.719, 7.544, 17.021], [5.1, 8.014, 22.426], [6.942, 7.899, 18.771], [1.6, 6.544, 21.039], [5.097, 1.298, 21.035], [5.099, 6.546, 21.037], [3.346, 9.304, 22.788], [5.07, 7.478, 17.114], [8.633, 9.142, 18.706], [10.162, 2.871, 15.282], [8.768, 5.119, 17.168], [3.353, 5.172, 15.569], [10.388, -0.127, 19.06], [10.347, 6.866, 22.854], [3.349, 5.427, 21.332], [3.318, -0.078, 19.181], [10.417, 6.374, 17.516], [5.109, -0.15, 17.244], [1.96, -0.325, 17.006], [6.848, 5.43, 21.329], [5.076, 3.671, 18.81], [10.352, 1.613, 22.848], [4.195, 0.861, 12.802], [8.599, 8.017, 22.427], [5.004, 6.952, 14.072], [8.604, 4.022, 20.849], [1.603, 1.297, 21.03], [1.594, 9.269, 20.841], [3.334, 2.567, 19.041], [6.851, 9.309, 22.798], [3.361, 7.868, 18.921], [5.104, 9.27, 20.842], [10.353, 4.056, 22.806], [1.677, 9.004, 18.718], [3.349, 1.61, 22.855], [6.922, 5.171, 19.149], [1.771, 2.36, 17.093], [5.094, 4.02, 20.849], [5.098, 2.763, 22.43], [9.031, 5.243, 13.818], [6.849, 4.056, 22.8], [1.548, 3.67, 18.743], [3.41, 1.168, 17.536], [6.753, 6.305, 17.414], [1.328, 4.955, 17.136], [8.597, 6.546, 21.038], [10.35, 0.178, 21.322], [6.848, 1.616, 22.851], [1.599, 8.013, 22.426], [6.848, 0.18, 21.323], [3.351, 6.864, 22.858], [10.348, 9.307, 22.797], [8.6, 1.297, 21.035], [10.372, 7.876, 18.832], [3.267, 5.116, 19.071], [1.601, 2.762, 22.428], [1.599, 4.018, 20.847], [5.178, 4.996, 17.342], [6.331, 4.76, 12.708], [1.629, 8.918, 15.422], [6.869, 5.448, 15.5], [7.125, 6.569, 13.64], [10.234, 1.258, 16.989], [5.08, 2.36, 17.188], [10.265, 9.658, 15.49], [10.582, 6.278, 13.31], [1.718, 3.715, 15.168], [8.584, 9.487, 12.523], [6.83, 2.589, 19.102], [5.099, 4.023, 14.642], [8.329, -0.073, 17.174], [7.014, 7.993, 11.876], [8.688, 7.782, 16.894], [6.293, 2.303, 11.702], [2.388, 7.814, 13.701], [6.934, 2.783, 14.729], [1.496, 8.988, 11.856]]}, "notes_on_the_results": {"known_limit": "Where our DFT code holds a lanthanide's 4f shell in the core, it uses pslibrary's PAW files with an added f projector. That projector was set by agreement with VASP, so a repeat in VASP isn't wholly independent. "}, "run_times": ["melt and quench of 2 cells with the learned potential PET-MAD, 64 runs (164 atoms): 1,965 to 4,419 s each on 4 vCPUs (AMD EPYC, Intel Xeon).", "r²SCAN relaxation in our DFT code, 128 runs (164 atoms): 109 to 863 s each on 16 vCPUs (AMD EPYC, Intel Xeon).", "HSE06 single point in our DFT code, 4 runs (164 atoms): 542 to 845 s each on 16 vCPUs (AMD EPYC, Intel Xeon)."]}